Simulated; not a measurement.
{"formula": "Rb3CuO2", "space_group": "P2_1/c", "property": "Seebeck coefficient against doping and temperature", "of": {"carriers": "holes"}, "method": {"name": "Boltzmann equation at a constant relaxation time, on r²SCAN's bands with spin–orbit coupling", "program": "The DFT code and BoltzTraP2 26.3.1", "known_error": "In our only tests with gaps over 1 eV in r²SCAN, on three oxides and TiCoSb, whose gaps reach 2.2 eV, it fell short of all 14 measured coefficients, typically by a third. Our checks add no k-points between the lines that a note describes, so a value can occasionally be off by several times what they show, above all where many bands cross near an edge, as in a supercell."}, "notes": ["Each mass is that of one parabolic band with as many holes and the same conductivity or Seebeck coefficient.", "The values without an axis are for grains of all orientations side by side. In so low a symmetry the axes are the conductivity's principal ones, which are found anew at each doping and temperature.", "While one sign of carrier conducts, the coefficient depends on how the relaxation time changes with energy, and not on its length. The second set of values has scattering in proportion to the density of states, which in doped crystals missed measurements by more, nearly always falling short, and sometimes had the wrong sign.", "Doping only moves the Fermi level in the static crystal's bands, which is crude at 10²¹ per cm³. Phonon drag and polarons are left out, and whether the crystal can be so doped or so heated isn't calculated.", "The remaining notes are on the crystal's structure and ground state.", "r²SCAN puts Cu's and Ag's filled d levels too high, so such a compound's gap is typically 0.8 to 1.5 eV too narrow, and can close."], "caution": "Some of these results are doubtful; see the notes after them.", "values": {"net_doping_per_cm3": [1e+18, 1e+19, 1e+20, 1e+21], "seebeck_coefficient_microvolt_per_K": {"300 K": [793, 594, 396, 196], "600 K": [852, 654, 455, 257], "900 K": [863, 680, 481, 282]}, "seebeck_coefficient_with_scattering_by_density_of_states_microvolt_per_K": {"300 K": [781, 583, 384, 186], "600 K": [861, 663, 464, 268], "900 K": [213, 690, 501, 304]}, "seebeck_coefficient_by_axis_microvolt_per_K": {"best conducting": {"300 K": [798, 599, 400, 201], "600 K": [856, 658, 459, 261], "900 K": [868, 682, 484, 284]}, "second": {"300 K": [784, 586, 387, 186], "600 K": [841, 642, 444, 245], "900 K": [856, 670, 472, 273]}, "third": {"300 K": [800, 602, 403, 203], "600 K": [863, 664, 466, 268], "900 K": [864, 689, 491, 292]}}, "conductivity_over_relaxation_time_1e18_per_ohm_m_s": {"300 K": [0.00042, 0.0042, 0.041, 0.37], "600 K": [0.00021, 0.0021, 0.021, 0.2], "900 K": [0.00015, 0.0015, 0.015, 0.15]}, "conductivity_over_relaxation_time_by_axis_1e18_per_ohm_m_s": {"best conducting": {"300 K": [0.00051, 0.0051, 0.051, 0.46], "600 K": [0.00027, 0.0027, 0.027, 0.26], "900 K": [0.0002, 0.002, 0.02, 0.19]}, "second": {"300 K": [0.00049, 0.0049, 0.048, 0.42], "600 K": [0.00023, 0.0023, 0.023, 0.21], "900 K": [0.00016, 0.0016, 0.016, 0.15]}, "third": {"300 K": [0.00025, 0.0025, 0.025, 0.22], "600 K": [0.00014, 0.0014, 0.014, 0.13], "900 K": [0.0001, 0.001, 0.01, 0.1]}}, "fermi_level_below_the_valence_band_top_eV": {"300 K": [-0.21, -0.15, -0.09, -0.02], "600 K": [-0.45, -0.33, -0.21, -0.09], "900 K": [-0.71, -0.53, -0.35, -0.17]}, "conductivity_mass_in_electron_masses": {"300 K": [68, 68, 69, 77], "600 K": [130, 130, 130, 140], "900 K": [180, 180, 190, 190]}, "seebeck_mass_in_electron_masses": {"300 K": [10, 10, 10, 9.3], "600 K": [8.0, 8.0, 8.0, 7.7], "900 K": [6.5, 6.5, 6.5, 6.3]}, "highest_power_factor_over_relaxation_time_1e10_W_per_m_K2_s": {"300 K": 1.4, "600 K": 1.3, "900 K": 1.2}, "doping_at_that_power_factor_per_cm3": {"300 K": 1e+21, "600 K": 1e+21, "900 K": 1e+21}, "seebeck_coefficient_at_that_power_factor_microvolt_per_K": {"300 K": 199, "600 K": 257, "900 K": 282}, "gap_of_these_bands_eV": 1.87}, "structure": {"cell": {"a": 6.723, "b": 9.668, "c": 9.404, "beta": 111.98}, "sites": [["Rb", "4e", 0.2368, 0.0228, 0.3749], ["Rb", "4e", 0.2542, 0.0338, 0.9954], ["Rb", "4e", 0.2579, 0.7084, 0.1872], ["Cu", "4e", 0.2093, 0.1796, 0.673], ["O", "4e", 0.0079, 0.699, 0.3786], ["O", "4e", 0.4311, 0.0619, 0.7224]], "relaxed_in": "r²SCAN", "starting_structure": "a measured one from the Crystallography Open Database"}, "ground_state": {"method": "r²SCAN", "program": "dft", "energy_above_hull_meV_per_atom": 0, "magnetic_order": "none"}, "notes_on_the_results": {"notes": ["The undoped crystal's own electrons and holes change the coefficient by 10 μV/K or more up to 10¹⁸ per cm³ at 900 K, and the second set's often at heavier doping and lower temperature too. Those values hang on the gap, and on giving electrons and holes the same relaxation time. r²SCAN usually makes a gap too narrow. HSE06 gives these bands a gap of 3.05 eV.", "The holes are so heavy that they may hop rather than move in bands, which the calculation assumes.", "The bands have a gap of 1.87 eV, against a gap of 1.88 eV without spin–orbit coupling.", "Within 0.3 eV of their top, the valence bands have maxima at Γ (one valley), at the zone-boundary point k = (0, 0, 0.5) (one valley, 0.01 eV lower), at Γ (one valley, 0.06 eV lower), at the zone-boundary point k = (0, 0.5, 0.5) (one valley, 0.07 eV lower) and further off at other points. Here k is in the reciprocal axes of the conventional cell. Valleys with a barrier of under 15 meV between them count as one. Where two bands cross, the interpolation can make the crossing look like a valley.", "The sums count the calculated bands' states within 1.2 eV of the band edges, with BoltzTraP2's limit on the Fermi function's argument (fd._FD_XMAX) set to 60. For the second set, our script finds the mean squared velocity at each energy in bins of 0.005 meV, on up to eight randomly shifted k-meshes.", "BoltzTraP2 interpolated the bands from 303 k-points that symmetry leaves distinct, and misses further points near the edges by about 1 meV. The crystal's lattice planes lie up to 9.7 Å apart, so each k-point near a band edge was put on a line of 12 across the zone, at right angles to those planes. As a check, the sums were repeated with lines of half as many, and with a Fourier series that is smoother from one line to the next, each time with other random shifts. That changes the given tables of Seebeck coefficients and conductivities by 5% or less, with a coefficient's size taken as at least 86 μV/K and at most 500.", "The highest power factor is sought among the dopings of 10¹⁷ to 10²¹ per cm³ that give the coefficient the carriers' own sign, and leave the Fermi level within 0.5 eV of the gap. At 600 and 900 K it is still rising at one of those limits."]}, "run_times": {"this_property": ["r²SCAN+SOC single point with band energies, 3 runs (24 atoms, 20 k-points): from 39 s (bands at 18 k-points) to 1.7 min (bands at 28 k-points) on 16 vCPUs (Intel Xeon), summing to 4.0 min.", "r²SCAN+SOC single point with band energies, 2 runs (24 atoms, 20 k-points): 2.5 min (bands at 107 k-points) and 4.9 min (bands at 108 k-points) on 16 vCPUs (Intel Xeon).", "BoltzTraP2, band interpolation and Boltzmann transport, 3 runs (24 atoms, 12 bands): from 7 s (184 irreducible k-points) to 9 s (303 irreducible k-points) on 4 vCPUs (Intel Xeon), summing to 24 s.", "BoltzTraP2, band interpolation and search for valleys (24 atoms, 12 bands, 94 irreducible k-points): 1 s on 4 vCPUs (AMD EPYC).", "Together these used 3.1 vCPU-hours."]}}